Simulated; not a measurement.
{"formula": "Tb2BiO2", "space_group": "I4/mmm", "property": "relaxed structure and formation energy", "method": {"name": "r²SCAN", "program": "our DFT code", "known_error": "On compounds of trivalent lanthanides with 4f in the core in our tests, it missed measured volumes by 1.5% and five formation enthalpies by 0.1 eV per atom on average. Its competing phases and elements may have used one too. Put on one zero, their energies agreed within 0.13 meV per atom in nine of ten, but about one magnetic run in fifty ended in another state."}, "notes": ["A learned potential took the relaxation's first steps, and DFT finished it. No distortion of lower symmetry was looked for, except any that an order of spins or orbitals brings, so the crystal may be unstable against one.", "The values with spin–orbit coupling rest on a further run, with no atom moved. All the others leave it out. The coupling's change in the states at the Fermi level is from a coarse mesh of k-points, which in our tests left it up to 0.06 per eV per atom off.", "The hull is built from a list of measured and predicted phases of these elements, in the same method. Most of those were relaxed by a learned potential and then loosely by DFT, which in a few left the potential's cell as it was.", "The states at the Fermi level are averaged over about 0.1 eV.", "Our list of phases has no other structure of this formula, so none was compared.", "Tb is calculated as trivalent, with its 4f electrons held in the core, so their moment and levels are left out. Its PAW file is pslibrary's, regenerated with an added f projector that was set by agreement with VASP.", "Its values with spin–orbit coupling are our DFT code's without it, plus the changes that VASP finds in r²SCAN, since our DFT code can't add it with our PAW files that hold 4f electrons in the core."], "structure": {"cell": {"a": 3.879, "c": 13.531}, "sites": [["Tb", "4e", 0, 0, 0.3324], ["Bi", "2a", 0, 0, 0], ["O", "4d", 0, 0.5, 0.25]], "relaxed_in": "r²SCAN", "before_relaxation": {"source": "a calculated one from the Materials Project", "space_group": "I4/mmm", "cell": {"a": 3.879, "c": 13.528}, "sites": [["Tb", "4e", 0, 0, 0.3322], ["Bi", "2a", 0, 0, 0], ["O", "4d", 0, 0.5, 0.25]]}}, "values": {"formation_energy_eV_per_atom": -2.96, "energy_above_hull_meV_per_atom": 0, "band_gap_eV": 0.0, "states_at_fermi_level_per_eV_per_atom": 0.12, "unenhanced_sommerfeld_coefficient_mJ_per_K2_per_mol_of_atoms": 0.28, "density_g_per_cm3": 9.12, "volume_Å3_per_atom": 20.35, "magnetic_order_without_4f_moments": "none", "formation_energy_with_spin_orbit_eV_per_atom": -2.951, "band_gap_with_spin_orbit_eV": 0.0, "states_at_fermi_level_with_spin_orbit_per_eV_per_atom": 0.1, "dimensions_of_bonding": 3, "is_polar": false, "nearest_neighbours_Å": {"Tb–O": 2.24, "Tb–Bi": 3.56}, "neighbours": {"Tb": "4 O at 2.24 Å, 4 Tb at 3.53 Å and 4 Bi at 3.56 Å", "Bi": "8 Tb at 3.56 Å", "O": "4 Tb at 2.24 Å"}, "shortest_distances_of_other_pairs_Å": {"Bi–Bi": 3.88}, "lowest_mixture_of_other_formulas": [{"formula": "Tb2O3", "space_group": "Ia-3", "share_of_atoms": 0.667, "formation_energy_eV_per_atom": -3.864, "structure_is_from": "the Materials Project"}, {"formula": "TbBi", "space_group": "Fm-3m", "share_of_atoms": 0.267, "formation_energy_eV_per_atom": -1.127, "structure_is_from": "the Materials Project"}, {"formula": "Bi", "share_of_atoms": 0.067}], "energy_above_that_mixture_meV_per_atom": -83}, "notes_on_the_results": {"notes": ["The formation energy is relative to hcp Tb (with weak ferromagnetic 5d moments in r²SCAN; another order or stacking of that metal may lie slightly lower), rhombohedral Bi and O₂ molecules.", "The relaxed crystal is itself among the listed phases, one from the Materials Project, and the Materials Project or the COD lists a sample in its space group.", "Formation energies here have false steps from one lanthanide to the next. In our tests against measurement, and relative to La₂O₃, the sesquioxides in plain r²SCAN are bound too weakly by 0.4 eV for each Pr, 0.25 for Nd and 0.1 for Sm, and too strongly for Tb to Tm. The steps are smaller in alloys. The energy above the hull mostly cancels these steps. These calculations overstate the lanthanides' contraction. In our r²SCAN tests against measured cells, insulators' volumes were typically 2% too large with Pr or Nd and 1 to 2% too small with Dy to Tm, against 0.5% too large with Y, La or Lu.", "No lower state came from starting with parallel spins.", "In r²SCAN the crystal came out without moments, but a metal with much Tb can have a lower state with weak 5d moments, as the element has. Its formation energy, and any height above the hull, would then be slightly too high."]}, "run_times": {"relaxation_and_ground_state": ["Our DFT code, r²SCAN single point, 5 runs (5 atoms): from 5 s (400 k-points, light settings) to 9 s (972 k-points) on 4 vCPUs (AMD EPYC), summing to 35 s.", "Our DFT code, r²SCAN relaxation (5 atoms, 400 k-points, 6 steps): 7 s on 4 vCPUs (AMD EPYC).", "Our DFT code, r²SCAN single point with band energies (5 atoms, 400 k-points, bands at 210 k-points): 12 s on 4 vCPUs (AMD EPYC)."]}}